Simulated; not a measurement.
{"formula": "Sr2MnTeO6", "space_group": "P2_1/c", "property": "magnetic ordering temperature, exchange couplings and magnons", "method": {"name": "r²SCAN linear response, with a classical Monte Carlo", "program": "The DFT code and UppASD 6.0.2", "known_error": "On insulators it came within a fifth of the measured ordering temperature for 10 of 16 in our first test, but within a quarter for only 3 of 11 in a second, where it gave 0.5 to 5 times the measured one."}, "notes": ["These values belong to the calculated collinear order, which may well not be the real one, and another order would have others.", "The spins are turned slightly, with all the electrons free to relax, and the energy is mapped on E = −Σ J e·e over pairs of unit vectors, so a positive J favours parallel spins.", "The response is on a k-mesh of 80 points, with 212 empty bands and a smearing of 0.05 eV.", "The response leaves out the U with which the crystal was relaxed.", "The model leaves out anisotropy, which can hold a collinear order against a small gain.", "The Curie–Weiss temperature is much rougher than an ordering temperature, and can have the wrong sign where couplings compete.", "A coupling's neighbours are the number of such pairs that an atom of its first site has, on average.", "With the same couplings, quantum spins S would have mean-field and Curie–Weiss temperatures (S + 1)/S times as large as these classical ones.", "For Cr, Mn, Fe and Ni, r²SCAN's couplings are about 1.1 to 1.7 times too strong (judging by Alaei et al., arXiv:2504.15764). Classical spins order too low, which partly hides that in the temperature.", "The values leave out spin–orbit coupling.", "The remaining notes are on the crystal's structure and ground state.", "In our tests on oxides of divalent Mn or Ni, the gap in r²SCAN with a U was mostly too narrow, by up to 1.8 eV.", "r²SCAN+U can choose the wrong magnetic order, or give one to a crystal that really has none."], "caution": "Some of these results are doubtful; see the notes after them.", "structure": {"cell": {"a": 5.704, "b": 5.691, "c": 9.842, "beta": 125.31}, "sites": [["Sr", "4e", 0.2541, 0.0224, 0.75], ["Mn", "2a", 0, 0, 0], ["Te", "2d", 0.5, 0, 0.5], ["O", "4e", 0.2035, 0.0099, 0.2633], ["O", "4e", 0.2678, 0.71, 0.0309], ["O", "4e", 0.3247, 0.2347, 0.0319]], "relaxed_in": "r²SCAN+U (U = 1.7 eV on Mn)", "starting_structure": "a calculated one from the Materials Project"}, "values": {"neel_temperature_K": null, "mean_field_temperature_K": null, "curie_weiss_temperature_K": -220, "model_keeps_the_order": false, "magnon_bandwidth_meV": null, "mean_spins_with_what_they_induce_μB": {"Mn": 4.95}, "chief_couplings": [{"pair": "Mn–Mn", "distance_Å": 5.69, "neighbours": 12, "spins": "67% opposed", "J_meV": -5.01}, {"pair": "Mn–Mn", "distance_Å": 8.03, "neighbours": 2, "spins": "parallel", "J_meV": 0.57}, {"pair": "Mn–Mn", "distance_Å": 8.06, "neighbours": 4, "spins": "parallel", "J_meV": 0.47}]}, "ground_state": {"method": "r²SCAN+U", "program": "dft", "energy_above_hull_meV_per_atom": 0, "magnetic_order": "antiferromagnetic"}, "notes_on_the_results": {"notes": ["In this calculation it is an insulator.", "All of one atom's couplings add up to: Mn +22.2 meV. In such a sum each counts as positive where it favours this order. The model fades them out between 7 and 14 Å, and each sum is of the faded ones, though the chief couplings are given whole. In the model, parallel spins lie 40 meV per spin above this order, with the structure held.", "Cooled in UppASD, the model ends in another collinear order, 0.43 meV per spin below this order. That gain is 3.7% of the cooled state's energy. In that state the Mn–Mn pairs at 5.69 Å that are parallel in this order have a mean cosine of −1.00, and the Mn–Mn pairs at 5.69 Å that are opposed in this order have a mean cosine of 0.00.", "In a classical Monte Carlo (UppASD) the cooled state orders at 41 K, against 89 K in mean field. Since that state isn't the collinear order that was calculated, neither of its temperatures is given as a value. Couplings from small turns may not hold so far from the calculated order, so they suggest only that turning some spins would lower it.", "In our tests this response put near neighbours' couplings up to about 4 meV too far in favour of the order that it started from. With couplings as weak as these, that can decide whether the order is stable, and raise its temperature and its magnons' energies and speeds."]}, "run_times": {"this_property": ["r²SCAN single point (20 atoms, 60 k-points, spin-polarised, light settings): 10 s on 16 vCPUs (AMD EPYC).", "r²SCAN single point with exchange couplings (20 atoms, 80 k-points, spin-polarised): 3.2 min on 16 vCPUs (AMD EPYC).", "UppASD, classical Heisenberg Monte Carlo temperature scan with the model's ground state (2 spins and 86 couplings per cell, supercells of some thousands of spins): 31 s on 16 vCPUs (AMD EPYC).", "Together these used 62 vCPU-minutes."]}}